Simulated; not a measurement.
{"formula": "Cu7Au4Ge", "space_group": "P-1", "property": "relaxed structure and formation energy", "method": {"name": "r²SCAN", "program": "dft", "known_error": "On alloys and other crystals with few anions or none in our tests, it missed measured formation enthalpies by 0.05 eV per atom and volumes by 1.5% on average. Its competing phases and elements may have used any of our builds. Put on one zero, their energies agreed within 0.13 meV per atom in nine of ten, but about one magnetic run in fifty ended in another state."}, "notes": ["A learned potential took the relaxation's first steps, and DFT finished it. No distortion of lower symmetry was looked for, except any that an order of spins or orbitals brings, so the crystal may be unstable against one.", "The values with spin–orbit coupling rest on a further run, with no atom moved. All the others leave it out.", "The hull is built from a list of measured and predicted phases of these elements, in the same method. Most of those were relaxed by a learned potential and then loosely by DFT, which in a few left the potential's cell as it was.", "In our tests the cohesive energies of 22 transition metals missed by 0.4 eV per atom on average, and a compound carries its elements' errors in proportion.", "The states at the Fermi level are averaged over about 0.1 eV.", "A label such as Cu1 counts that element's sites, in the structure's order.", "The formation energy is relative to fcc Cu, fcc Au and diamond Ge.", "Our list of phases has no other structure of this formula, so none was compared."], "structure": {"cell": {"a": 4.292, "b": 4.854, "c": 8.707, "alpha": 102.06, "beta": 98.47, "gamma": 97.06}, "sites": [["Cu", "1a", 0, 0, 0], ["Cu", "2i", 0.2243, 0.8622, 0.4745], ["Cu", "2i", 0.3308, 0.4293, 0.5951], ["Cu", "2i", 0.4704, 0.6622, 0.9005], ["Au", "2i", 0.0879, 0.2911, 0.2969], ["Au", "2i", 0.5005, 0.1139, 0.7836], ["Ge", "1c", 0, 0.5, 0]], "relaxed_in": "r²SCAN", "before_relaxation": {"source": "a calculated one from the Alexandria database", "space_group": "P-1", "cell": {"a": 4.337, "b": 4.926, "c": 8.811, "alpha": 101.89, "beta": 98.32, "gamma": 97}, "sites": [["Cu", "1a", 0, 0, 0], ["Cu", "2i", 0.224, 0.8619, 0.4729], ["Cu", "2i", 0.3286, 0.4315, 0.5953], ["Cu", "2i", 0.4701, 0.6644, 0.9003], ["Au", "2i", 0.0916, 0.2876, 0.2967], ["Au", "2i", 0.4946, 0.1161, 0.7843], ["Ge", "1c", 0, 0.5, 0]]}}, "values": {"formation_energy_eV_per_atom": 0.047, "energy_above_hull_meV_per_atom": 91, "cohesive_energy_eV_per_atom": 3.69, "band_gap_eV": 0.0, "states_at_fermi_level_per_eV_per_atom": 0.31, "unenhanced_sommerfeld_coefficient_mJ_per_K2_per_mol_of_atoms": 0.72, "density_g_per_cm3": 12.51, "volume_Å3_per_atom": 14.44, "magnetic_order": "none", "formation_energy_with_spin_orbit_eV_per_atom": 0.042, "band_gap_with_spin_orbit_eV": 0.0, "states_at_fermi_level_with_spin_orbit_per_eV_per_atom": 0.31, "dimensions_of_bonding": 3, "is_polar": false, "nearest_neighbours_Å": {"Cu–Ge": 2.42, "Cu–Cu": 2.5, "Cu–Au": 2.55}, "neighbours": {"Cu1": "2 Ge at 2.43 Å, 4 Cu (2 at 2.55 and 2 at 2.87 Å) and 6 Au (2 at 2.62, 2 at 2.83 and 2 at 3.13 Å)", "Cu2": "6 Cu at 2.50 to 2.69 Å and 5 Au at 2.70 to 2.91 Å", "Cu3": "6 Cu at 2.50 to 2.69 Å and 4 Au at 2.55 to 2.63 Å", "Cu4": "2 Ge at 2.42 and 2.58 Å, 4 Cu at 2.55 to 2.87 Å and 5 Au at 2.60 to 2.80 Å", "Au1": "9 Cu at 2.55 to 2.91 Å, 2 Au at 2.85 and 2.90 Å and 1 Ge at 2.96 Å", "Au2": "8 Cu at 2.56 to 3.13 Å, 1 Ge at 2.83 Å and 2 Au at 2.85 and 2.90 Å", "Ge": "6 Cu (2 at 2.42, 2 at 2.43 and 2 at 2.58 Å) and 4 Au (2 at 2.83 and 2 at 2.96 Å)"}, "lowest_mixture_of_other_formulas": [{"formula": "Cu3Au", "space_group": "Pm-3m", "share_of_atoms": 0.5, "formation_energy_eV_per_atom": -0.041, "structure_is_from": "the Materials Project"}, {"formula": "CuAu", "space_group": "P4/mmm", "share_of_atoms": 0.417, "formation_energy_eV_per_atom": -0.055, "structure_is_from": "the Materials Project"}, {"formula": "Ge", "share_of_atoms": 0.083}], "energy_above_that_mixture_meV_per_atom": 91}, "notes_on_the_results": {"notes": ["No lower state came from starting with parallel spins."]}, "run_times": {"relaxation_and_ground_state": ["The learned potential PET-MAD, first guess at the structure, which DFT may not use (12 atoms): 12 s on 4 vCPUs (Intel Xeon).", "r²SCAN single point (12 atoms, 64 k-points, spin-polarised): 35 s on 4 vCPUs (Intel Xeon).", "r²SCAN single point, 4 runs (12 atoms): from 18 s (196 k-points, light settings) to 40 s (540 k-points) on 16 vCPUs (Intel Xeon), summing to 1.9 min.", "r²SCAN relaxation, 2 runs (12 atoms, 6 steps): 51 s (240 k-points) and 92 s (540 k-points) on 16 vCPUs (Intel Xeon).", "r²SCAN single point with band energies (12 atoms, 288 k-points, bands at 682 k-points): 67 s on 16 vCPUs (Intel Xeon).", "r²SCAN single point with density of states (12 atoms, 126 k-points, 1,008-point k-mesh for the density of states): 27 s on 16 vCPUs (Intel Xeon).", "r²SCAN+SOC single point with density of states (12 atoms, 126 k-points, 1,008-point k-mesh for the density of states): 2.0 min on 16 vCPUs (Intel Xeon).", "Together these used 2.2 vCPU-hours."]}}